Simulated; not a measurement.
{"formula": "Pb4ZrTi3O12", "space_group": "I4mm", "property": "surface energy and band edges", "of": {"face": "(3 1 0)", "terminations": ["half a plane of O, with Pb at 0.54 Å beneath it as cut", "half a plane of O, with Pb2Ti2O2 at 0.65 Å beneath it as cut"]}, "method": {"name": "r²SCAN on a slab, with HSE06 for the band edges that are marked so", "program": "dft", "known_error": "In our tests on ten faces, ionisation energies were on average 0.4 eV off in HSE06 and 0.8 in r²SCAN, and up to 1.1 and 1.7 too low (MgO), and seven faces' affinities 0.3 and 0.4 eV off on average, and up to 0.9 and 1.2; the surface energy is untested."}, "notes": ["The cut leaves half of one plane on each side, and a face that ends in a whole plane can have very different values.", "The slab's two sides differ, so its energy and stress are their means, and any pair of numbers is in the order of the terminations.", "The slab is bare and stoichiometric. A learned potential (PET-OMat) chose its cut and starting positions, from which r²SCAN relaxed it, with its middle held. A reconstruction may have been missed.", "The remaining notes are on the crystal's structure and ground state.", "The gap in r²SCAN is typically 20 to 30% too narrow, by our tests."], "caution": "Some of these results are doubtful; see the notes after them.", "values": {"mean_surface_energy_J_per_m2": 0.89, "ionisation_energy_eV": [5.48, 6.12], "electron_affinity_eV": [3.06, 3.7], "ionisation_energy_hse06_eV": [5.86, 6.52], "electron_affinity_hse06_eV": [2.54, 3.2], "mean_tensile_surface_stress_averaged_over_directions_N_per_m": 0.8, "outer_atoms_move_out_from_slab_middle_A": [{"O": {"least": -0.22, "greatest": 0.19}}, {"O": {"least": -0.21, "greatest": 0.34}}]}, "structure": {"cell": {"a": 7.869, "c": 8.669}, "sites": [["Pb", "8c", 0.241, 0.241, 0], ["Zr", "2a", 0, 0, 0.2853], ["Ti", "2a", 0, 0, 0.7703], ["Ti", "4b", 0, 0.5, 0.2744], ["O", "2a", 0, 0, 0.0594], ["O", "2a", 0, 0, 0.5675], ["O", "4b", 0, 0.5, 0.0734], ["O", "8d", 0.2482, 0, 0.8185], ["O", "8d", 0.2601, 0, 0.3261]], "relaxed_in": "r²SCAN", "starting_structure": "an ordered model of a disordered alloy, made by putting other elements into a structure from the Materials Project or the Crystallography Open Database and relaxing it with the learned potential PET-OMat", "slab": {"atoms": 160, "thickness_A": 19.9, "surface_cell": {"a": 8.67, "b": 13.17, "gamma": 109.2}}}, "ground_state": {"method": "r²SCAN", "program": "dft", "energy_above_hull_meV_per_atom": 17, "magnetic_order": "none"}, "notes_on_the_results": {"notes": ["Relaxing forms new Ti–O bonds of 1.86 Å in place of severed ones.", "It moves Pb atoms by up to 2.2 Å, so the values are of a face that has rearranged, and may no longer end as it was cut.", "The surface stress isn't converged with thickness: a thinner slab gives 0.5 N/m.", "The cut breaks 10.2 Pb–O (2.46 to 2.73 Å), 5.6 Ti–O (1.94 to 2.02 Å) and 1.9 Zr–O (2.08 Å) bonds per nm², besides 8.3 Pb–O (2.86 to 2.94 Å) contacts, for the two new faces together.", "The values leave out spin–orbit coupling, which takes the crystal's gap from 2.42 to 2.40 eV, and can move both band edges."]}, "run_times": {"this_property": ["The learned potential PET-OMat, first guess at the structure, which DFT may not use (20 atoms): 8 s on 4 vCPUs (AMD EPYC).", "The learned potential PET-OMat, screening and relaxations of candidate slabs, 5 runs (at most 128 atoms): from 2.2 min (1 face) to 9.2 min (12 faces) on 16 vCPUs (AMD EPYC), summing to 21 min.", "r²SCAN single point, 18 runs (cell with vacuum): from 18 s (60 atoms, 4 k-points) to 3.1 min (160 atoms, 6 k-points) on 16 vCPUs, summing to 21 min.", "r²SCAN single point, 8 runs: from 17 s (20 atoms, 45 k-points) to 58 s (60 atoms, 9 k-points, cell with vacuum) on 4 vCPUs, summing to 4.4 min.", "r²SCAN relaxation in a fixed cell, 10 runs (cell with vacuum): from 47 s (40 atoms, 9 k-points, 10 steps) to 6.0 min (160 atoms, 4 k-points, 17 steps) on 16 vCPUs (AMD EPYC), summing to 22 min.", "r²SCAN single point with band energies, 5 runs (cell with vacuum): from 55 s (60 atoms, 9 k-points, bands at 20 k-points) to 7.4 min (160 atoms, 6 k-points, bands at 17 k-points) on 16 vCPUs (AMD EPYC), summing to 19 min.", "r²SCAN single point with band energies, 2 runs (20 atoms, bands at 1 k-point): 13 s (3×3×3 k-mesh) and 16 s (32 k-points) on 4 vCPUs (AMD EPYC).", "HSE06 single point (20 atoms, 32 k-points): 22 s on 16 vCPUs (AMD EPYC).", "HSE06 single point, 4 runs (cell with vacuum): from 10 min (40 atoms, 4 k-points) to 84 min (100 atoms, 2 k-points) on 16 vCPUs (AMD EPYC), summing to 2.2 h.", "Together these used 58 vCPU-hours.", "These runs were for 8 cuts of its faces together."]}}